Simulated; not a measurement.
{"formula": "Tl3Bi2CrSe6", "space_group": "C2/m", "property": "band gap", "method": {"name": "HSE06, without phonons or spin–orbit coupling, but for the values that name the coupling", "program": "dft", "known_error": "In our tests on 44 magnetic insulators of 3d metals, HSE06 missed the measured gap, mostly an edge of absorption, by 0.7 eV on average, and was usually too wide."}, "notes": ["The least direct gap is taken within one spin.", "HSE06 can open a false gap in a magnetic chalcogenide, pnictide or intermetallic compound of V, Cr, Fe, Co or Ni that is really a metal, or make a real gap far too wide: in one of our tests three times the measured one.", "That is with the moments along c, and is only an estimate, since a magnet's band edges may be other states in the two methods.", "Coordinates of k are in the reciprocal axes of the conventional cell.", "The remaining notes are on the crystal's structure and ground state.", "r²SCAN+rVV10 can choose the wrong magnetic order, or give one to a crystal that really has none."], "caution": "The crystal's structure or ground state is in some doubt; see the notes after the results.", "structure": {"cell": {"a": 7.112, "b": 12.224, "c": 7.895, "beta": 107.1}, "sites": [["Tl", "2a", 0, 0, 0], ["Tl", "4g", 0, 0.3225, 0], ["Bi", "4h", 0, 0.166, 0.5], ["Cr", "2d", 0, 0.5, 0.5], ["Se", "4i", 0.2728, 0, 0.711], ["Se", "8j", 0.2141, 0.3511, 0.7]], "relaxed_in": "r²SCAN+rVV10", "starting_structure": "a calculated one from the Alexandria database"}, "values": {"band_gap_eV": 0.66, "gap_type": "indirect", "valence_top_at": "zone-boundary point k = (0, 0, 0.5)", "conduction_bottom_at": "zone-boundary point k = (0, 1, 0.5)", "least_direct_gap_eV": 1.2, "least_direct_gap_at": "zone-boundary point k = (0, 0, 0.5)", "band_gap_with_spin_orbit_eV": 0.55}, "ground_state": {"method": "r²SCAN+rVV10", "program": "dft", "energy_above_hull_meV_per_atom": 27, "band_gap_eV": 0.41, "band_gap_with_spin_orbit_eV": 0.29, "magnetic_order": "ferromagnetic", "kind_of_order_is_decided_in_this_method": false}, "notes_on_the_results": {"notes": ["Both edges belong to the majority spin.", "The gap with spin–orbit coupling is HSE06's, less the 0.11 eV that the coupling takes from the gap in r²SCAN+rVV10 on this structure.", "The coupling changes the ground state's gap by at most a third, and on average narrows its direct gaps by under a third of the least one, so the bands are taken not to be inverted by it.", "The remaining notes are on the crystal's structure and ground state.", "The magnetic order is undecided, since the lowest states are too close to rank with confidence.", "The gap depends on the order: in r²SCAN+rVV10 and on the same k-points, another state, with opposed spins and no net moment, has a gap that is 0.22 eV wider."]}, "run_times": {"this_property": ["HSE06 single point with band energies, 2 runs (12 atoms, 3×3×3 k-mesh, bands at 10 k-points, spin-polarised): 77 to 91 s each on 16 vCPUs (Intel Xeon).", "PBEsol+U single point, 6 runs (12 atoms, 8 k-points, spin-polarised): 8 to 12 s each on 4 vCPUs (Intel Xeon), summing to 64 s.", "PBEsol+U search for the lowest filling of the orbitals (12 atoms, 8 k-points, spin-polarised, light settings): 2.0 min on 4 vCPUs (Intel Xeon).", "Together these used 57 vCPU-minutes."]}}